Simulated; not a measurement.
{"formula": "Pa2O4Se", "space_group": "R-3m", "property": "orbital make-up of the electronic states", "method": {"name": "r²SCAN, with Löwdin's projections of the states", "program": "our DFT code", "known_error": "In our tests on 61 crystals, our DFT code and VASP agreed within 0.05 eV on a centre and 1 point on a share nine times in ten, but another choice of orbitals often changes a share by 10 to 60% of itself, and typically moves a centre by 0.1 eV, or by 0.3 for an early metal's d and 0.7 for a metal's p."}, "notes": ["Our DFT code projects the states on free atoms' orbitals, made orthogonal by Löwdin's method, and our own script averages over energy, so counts and shares are approximate.", "A shell's centre is the mean energy of the middle 80% of its filled states, over all its element's atoms, and its marks are the means around their 10% and 90% points. Its count includes its share of the bonds, so a formally empty shell has one too.", "What a shell has below the lowest energy that is counted, as in the 2s bands of N, O and F, is left out, so its count can be short.", "Energies are from the valence-band top, and states are counted down to −12 eV. A shell may have gaps between its marks, so its centre is a mean and needn't be a level. Weight in a distant band can pull a mark far out, and the centre too.", "In reality the 5f states of Pa are much changed by spin–orbit coupling and by correlation, which are left out, so their figures are only a rough guide.", "The shares of the highest filled and the lowest empty state are means over any states that are degenerate with them. Those within 0.3 eV can differ, since a flatter band nearby can outweigh that state.", "The rest of the states lies in shells that aren't named, such as most elements' outer s, or in no orbital, as between the atoms. Most metals' empty p shells aren't projected on, so their neighbours' counts and shares take in part of that weight.", "The d shell of Pa is wide enough to take in part of the neighbours' states, so its weight in the filled states can be too high.", "These states are calculated without spin–orbit coupling, which would split Se 4p.", "The remaining notes are on the crystal's structure and ground state.", "Few compounds of Pa have been made, so a missing competing phase is likelier than usual.", "Where empty 5f levels set the gap, that in r²SCAN can be far narrower than a hybrid functional's, and we haven't tested it against measurement.", "With spin–orbit coupling a gap in r²SCAN is usually too narrow, so it needn't be nearer the real one than the gap without."], "structure": {"cell": {"a": 3.871, "c": 23.098}, "sites": [["Pa", "6c", 0, 0, 0.2344], ["O", "6c", 0, 0, 0.1392], ["O", "6c", 0, 0, 0.4256], ["Se", "3a", 0, 0, 0]], "relaxed_in": "r²SCAN", "starting_structure": "a calculated one from the Alexandria database"}, "values": {"filled_shells": {"Pa 6d": {"electrons_per_atom": 1.6, "centre_eV": -5.02, "lower_mark_eV": -6.6, "upper_mark_eV": -2.0}, "Pa 5f": {"electrons_per_atom": 1.5, "centre_eV": -3.58, "lower_mark_eV": -5.7, "upper_mark_eV": -1.4}, "O 2p": {"electrons_per_atom": 4.5, "centre_eV": -4.36, "lower_mark_eV": -6.3, "upper_mark_eV": -2.5}, "Se 4p": {"electrons_per_atom": 4.4, "centre_eV": -1.73, "lower_mark_eV": -4.1, "upper_mark_eV": -0.7}}, "shares_within_0.3_eV_of_the_valence_band_top_percent": {"Se 4p": 70, "O 2p": 13, "Pa 5f": 9, "Pa 6d": 5, "the rest": 2}, "shares_within_0.3_eV_of_the_conduction_band_bottom_percent": {"Pa 5f": 95, "Pa 6d": 2, "O 2p": 1, "Se 4p": 1, "the rest": 1}, "shares_of_the_highest_filled_state_percent": {"Se 4p": 70, "O 2p": 14, "Pa 5f": 13, "Pa 6d": 2, "the rest": 2}, "shares_of_the_lowest_empty_state_percent": {"Pa 5f": 97, "Pa 6d": 1, "Se 4p": 1, "the rest": 1}}, "ground_state": {"method": "r²SCAN", "program": "our DFT code", "energy_above_hull_meV_per_atom": 0, "magnetic_order": "none"}, "run_times": {"this_property": ["Our DFT code, r²SCAN single point with density of states (7 atoms, 9×9×9 k-mesh, 17×17×17 k-mesh for the density of states): 28 s on 16 vCPUs (Intel Xeon)."]}}